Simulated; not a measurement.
{"formula": "Al10Ge2O19", "space_group": "Cmc2_1", "property": "elastic stiffness", "method": {"name": "r²SCAN, from the stresses under strains of about 1% with the atoms relaxed, at 0 K", "program": "dft", "known_error": "In our tests of r²SCAN on semiconductors and insulators without moments, the bulk modulus was typically 6% from the measured one (167 crystals), and the shear modulus 4%, mostly too high (57)."}, "notes": ["The constants are the independent ones, in Voigt's notation, with x along a and y in the plane of a and b.", "The first three moduli are a polycrystal's, as Hill's means of Reuss's and Voigt's bounds, and they give the sound speeds and the Debye temperature. The hydrostatic bulk modulus is a single crystal's, in the limit of zero pressure. The minimum conductivity is Cahill's estimate of what vibrations alone would carry in the same solid fully disordered, at high temperature, and isn't the crystal's.", "An elastically stable crystal can still have unstable vibrations.", "The remaining notes are on the crystal's structure and ground state.", "The gap in r²SCAN is typically 20 to 30% too narrow, by our tests."], "values": {"bulk_modulus_GPa": 157, "shear_modulus_GPa": 77.5, "young_modulus_GPa": 200, "poisson_ratio": 0.29, "elastically_stable": true, "elastic_constants_GPa": {"C11": 333, "C12": 103, "C13": 142, "C22": 232, "C23": 82.6, "C33": 237, "C44": 72.0, "C55": 95.6, "C66": 67.7}, "density_g_per_cm3": 3.44, "hydrostatic_bulk_modulus_GPa": 153, "bulk_modulus_bounds_GPa": [153, 162], "shear_modulus_bounds_GPa": [76.3, 78.7], "universal_anisotropy_index": 0.22, "bulk_over_shear_modulus": 2.03, "young_moduli_along_x_y_z_GPa": [235, 192, 169], "linear_compressibilities_along_x_y_z_per_TPa": [0.99, 2.95, 2.6], "longitudinal_sound_speed_km_per_s": 8.7, "transverse_sound_speed_km_per_s": 4.75, "mean_sound_speed_km_per_s": 5.29, "debye_temperature_K": 704, "minimum_lattice_thermal_conductivity_W_per_m_K": 2.0}, "structure": {"cell": {"a": 5.866, "b": 30.504, "c": 7.754}, "sites": [["Al", "4a", 0, 0.0236, 0], ["Al", "4a", 0, 0.0986, 0.3449], ["Al", "4a", 0, 0.2767, 0.0299], ["Al", "4a", 0, 0.3557, 0.3635], ["Al", "4a", 0, 0.4016, 0.8438], ["Al", "4a", 0, 0.4716, 0.5138], ["Al", "8b", 0.2431, 0.4411, 0.1712], ["Al", "8b", 0.2472, 0.3147, 0.6992], ["Ge", "4a", 0, 0.118, 0.9658], ["Ge", "4a", 0, 0.2552, 0.3871], ["O", "4a", 0, 0.0257, 0.6053], ["O", "4a", 0, 0.0758, 0.1267], ["O", "4a", 0, 0.0982, 0.7579], ["O", "4a", 0, 0.1535, 0.2719], ["O", "4a", 0, 0.2254, 0.139], ["O", "4a", 0, 0.282, 0.5899], ["O", "4a", 0, 0.3033, 0.2409], ["O", "4a", 0, 0.3428, 0.8011], ["O", "4a", 0, 0.4022, 0.2446], ["O", "4a", 0, 0.4275, 0.6506], ["O", "4a", 0, 0.4753, 0.0988], ["O", "8b", 0.2447, 0.1524, 0.9885], ["O", "8b", 0.2468, 0.0893, 0.4586], ["O", "8b", 0.2463, 0.2764, 0.8996], ["O", "8b", 0.249, 0.468, 0.3876]], "relaxed_in": "r²SCAN", "starting_structure": "a calculated one from the Materials Project"}, "ground_state": {"method": "r²SCAN", "program": "dft", "energy_above_hull_meV_per_atom": 67, "magnetic_order": "none"}, "run_times": {"this_property": ["r²SCAN relaxation in a fixed cell for the elastic constants (62 atoms, 36 k-points, 7 steps): 6 s on one H100 GPU.", "r²SCAN relaxation in a fixed cell for the elastic constants, 5 runs (62 atoms, 36 k-points, 6 steps): 62 s to 1.9 min each on 16 vCPUs (AMD EPYC), summing to 7.0 min.", "r²SCAN relaxation in a fixed cell for the elastic constants (62 atoms, 36 k-points, 1 step): 60 s on 4 vCPUs (AMD EPYC 9R45).", "Together these used 1.9 vCPU-hours and 6 s of an H100."]}}